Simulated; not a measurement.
{"formula": "La2Pd4Sn3Bi", "space_group": "P-4m2", "property": "electric field gradients and quadrupole couplings", "method": {"name": "r²SCAN", "program": "our DFT code", "known_error": "In our tests on 74 crystals, 83 quadrupole couplings of various elements lay typically 10% from the measured ones, and within 25% four times in five, though small ones can be far off."}, "notes": ["The gradients are for atoms at rest. Vzz is the tensor's principal value of largest size. A coupling is the size of eQVzz/h, for the isotope's tabulated quadrupole moment Q (Stone, IAEA, INDC(NDS)-0833, 2021, and for Bi arXiv:2503.19488). A site's number counts its element's sites in the structure's order. The gradients are calculated with harder PAW data than usual, which can change the gradients at elements other than Bi by about a tenth.", "Spin–orbit coupling is left out, which can move the gradients at and beside Sn and Bi. In our tests it moved some heavy elements' by next to nothing, and Bi's in Bi₂Se₃ by over half."], "caution": "Some of these results are doubtful; see the notes after them.", "structure": {"cell": {"a": 4.659, "c": 10.767}, "sites": [["La", "2g", 0, 0.5, 0.237], ["Pd", "1a", 0, 0, 0], ["Pd", "1b", 0.5, 0.5, 0], ["Pd", "2g", 0, 0.5, 0.6365], ["Sn", "1c", 0.5, 0.5, 0.5], ["Sn", "2g", 0, 0.5, 0.8785], ["Bi", "1d", 0, 0, 0.5]], "relaxed_in": "r²SCAN", "starting_structure": "a calculated one from the Alexandria database"}, "values": {"sites": {"La": {"Vzz_1e21_V_per_m2": 3.52, "asymmetry": 0.81, "isotope": "139La", "quadrupole_coupling_size_MHz": 17.5, "highest_NQR_line_MHz": 3.49}, "Pd1": {"Vzz_1e21_V_per_m2": 0.83, "asymmetry": 0.0, "isotope": "105Pd", "quadrupole_coupling_size_MHz": 13.2, "highest_NQR_line_MHz": 3.97}, "Pd2": {"Vzz_1e21_V_per_m2": 0.64, "asymmetry": 0.0, "isotope": "105Pd", "quadrupole_coupling_size_MHz": 10.2, "highest_NQR_line_MHz": 3.05}, "Pd3": {"Vzz_1e21_V_per_m2": 1.59, "asymmetry": 0.53, "isotope": "105Pd", "quadrupole_coupling_size_MHz": 25.4, "highest_NQR_line_MHz": 7.26}, "Sn1": {"Vzz_1e21_V_per_m2": -15.8, "asymmetry": 0.0}, "Sn2": {"Vzz_1e21_V_per_m2": -0.64, "asymmetry": 0.08}, "Bi": {"Vzz_1e21_V_per_m2": -40.6, "asymmetry": 0.0, "Vzz_axis": "along c", "isotope": "209Bi", "quadrupole_coupling_size_MHz": 414, "highest_NQR_line_MHz": 69.0}}}, "ground_state": {"method": "r²SCAN", "program": "our DFT code", "energy_above_hull_meV_per_atom": 55, "magnetic_order": "none"}, "notes_on_the_results": {"notes": ["By Löwdin's projections, Bi's p orbital along the axis of Vzz holds 1.25 electrons, and the two across it 1.03 each on average. These counts move charge from anions to cations, so they compare only between sites with like neighbours, and to about 0.03 electron. In our tests such counts followed large changes of a gradient, but not always those of about 10%.", "The gradient at Pd1, Pd2 and Pd3 is what is left of large parts that cancel. In our repeats of gradients over 0.3 × 10²¹ V/m² that passed our other checks, our DFT code's and VASP's sizes differed by over a quarter at 3 of 36 sites of Pd and 12 of 55 of Pt.", "At La, Pd1, Pd2, Pd3, Sn1 and Sn2, a coarser mesh of k-points may change the gradient by up to a quarter, or by 0.04 × 10²¹ V/m² where it is small.", "Where the asymmetry is near 1, Vzz's sign and axis say little."]}, "run_times": {"this_property": ["Our DFT code, r²SCAN single point with electric field gradients (10 atoms, 1,620 k-points, 800 eV cutoff): 2.4 min on 16 vCPUs (AMD EPYC).", "Our DFT code, r²SCAN single point with electric field gradients (10 atoms, 784 k-points, 800 eV cutoff): 4.0 min on 4 vCPUs (AMD EPYC).", "Our DFT code, r²SCAN single point (10 atoms, 384 k-points): 32 s on 4 vCPUs (AMD EPYC).", "Together these used 57 vCPU-minutes."]}}